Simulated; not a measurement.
{"formula": "PdSeO4", "space_group": "C2/c", "property": "Seebeck coefficient against doping and temperature", "of": {"carriers": "electrons"}, "method": {"name": "Boltzmann equation at a constant relaxation time, on r²SCAN's bands with spin–orbit coupling", "program": "The DFT code and BoltzTraP2 26.3.1"}, "notes": ["BoltzTraP2 interpolated the bands from 164 k-points that symmetry leaves distinct, and misses further points near the edges by about 2 meV.", "Each mass is that of one parabolic band with as many electrons and the same conductivity or Seebeck coefficient.", "The values without an axis are for grains of all orientations side by side. In so low a symmetry the axes are the conductivity's principal ones, which are found anew at each doping and temperature.", "While one sign of carrier conducts, the coefficient depends on how the relaxation time changes with energy, and not on its length. The second set of values has scattering in proportion to the density of states, which in doped crystals missed measurements by more, nearly always falling short, and sometimes had the wrong sign.", "Doping only moves the Fermi level in the static crystal's bands, which is crude at 10²¹ per cm³. Phonon drag and polarons are left out, and whether the crystal can be so doped or so heated isn't calculated.", "The remaining notes are on the crystal's structure and ground state.", "In our tests on compounds of Rh, Ir, Pd, Pt or Au with oxygen or a halogen, the gap in r²SCAN was typically 30 to 50% narrower than HSE06's, which may itself be too wide."], "caution": "Some of these results are doubtful; see the notes after them.", "structure": {"cell": {"a": 7.961, "b": 5.883, "c": 7.925, "beta": 96.81}, "sites": [["Pd", "4c", 0.25, 0.25, 0], ["Se", "4e", 0, 0.0712, 0.25], ["O", "8f", 0.0186, 0.2311, 0.0799], ["O", "8f", 0.1766, 0.0809, 0.7827]], "relaxed_in": "r²SCAN", "starting_structure": "a calculated one from the Materials Project"}, "values": {"net_doping_per_cm3": [1e+18, 1e+19, 1e+20, 1e+21], "seebeck_coefficient_microvolt_per_K": {"300 K": [-745, -547, -351, -170], "600 K": [-818, -620, -421, -225], "900 K": [-832, -644, -446, -246]}, "seebeck_coefficient_with_scattering_by_density_of_states_microvolt_per_K": {"300 K": [-640, -442, -252, -112], "600 K": [-775, -576, -380, -198], "900 K": [-817, -627, -429, -236]}, "seebeck_coefficient_by_axis_microvolt_per_K": {"best conducting": {"300 K": [-730, -532, -336, -154], "600 K": [-807, -608, -411, -224], "900 K": [-848, -656, -458, -260]}, "second": {"300 K": [-772, -574, -379, -194], "600 K": [-826, -627, -428, -218], "900 K": [-802, -619, -420, -216]}, "third": {"300 K": [-744, -546, -350, -172], "600 K": [-828, -629, -431, -236], "900 K": [-842, -656, -457, -258]}}, "conductivity_over_relaxation_time_1e18_per_ohm_m_s": {"300 K": [0.0066, 0.066, 0.65, 5.8], "600 K": [0.0049, 0.049, 0.49, 4.7], "900 K": [0.0041, 0.041, 0.4, 3.9]}, "conductivity_over_relaxation_time_by_axis_1e18_per_ohm_m_s": {"best conducting": {"300 K": [0.0098, 0.098, 0.96, 8.1], "600 K": [0.0064, 0.064, 0.63, 5.9], "900 K": [0.0053, 0.053, 0.53, 5.2]}, "second": {"300 K": [0.0055, 0.055, 0.55, 5.3], "600 K": [0.0049, 0.049, 0.49, 4.7], "900 K": [0.0039, 0.038, 0.38, 3.6]}, "third": {"300 K": [0.0046, 0.046, 0.45, 3.9], "600 K": [0.0035, 0.035, 0.35, 3.4], "900 K": [0.0031, 0.031, 0.3, 3.0]}}, "undoped_seebeck_coefficient_microvolt_per_K": {"900 K": -263}, "undoped_seebeck_coefficient_with_scattering_by_density_of_states_microvolt_per_K": {"900 K": -346}, "undoped_seebeck_coefficient_by_axis_microvolt_per_K": {"best conducting": {"900 K": -54}, "second": {"900 K": -588}, "third": {"900 K": -214}}, "undoped_conductivity_over_relaxation_time_1e18_per_ohm_m_s": {"900 K": 0.00058}, "undoped_conductivity_over_relaxation_time_by_axis_1e18_per_ohm_m_s": {"best conducting": {"900 K": 0.00075}, "second": {"900 K": 0.00055}, "third": {"900 K": 0.00046}}, "undoped_carriers_of_each_sign_per_cm3": {"900 K": 9e+16}, "fermi_level_above_the_conduction_band_bottom_eV": {"300 K": [-0.15, -0.09, -0.03, 0.04], "600 K": [-0.38, -0.26, -0.14, -0.01], "900 K": [-0.61, -0.43, -0.25, -0.07]}, "conductivity_mass_in_electron_masses": {"300 K": [4.2, 4.3, 4.3, 4.9], "600 K": [5.7, 5.7, 5.7, 6.1], "900 K": [6.9, 6.9, 7.0, 7.2]}, "seebeck_mass_in_electron_masses": {"300 K": [7.0, 7.0, 7.1, 7.4], "600 K": [6.2, 6.2, 6.1, 5.9], "900 K": [5.0, 5.0, 5.0, 4.7]}, "highest_power_factor_over_relaxation_time_1e10_W_per_m_K2_s": {"300 K": 17, "600 K": 23, "900 K": 24}, "doping_at_that_power_factor_per_cm3": {"300 K": 1e+21, "600 K": 1e+21, "900 K": 1e+21}, "seebeck_coefficient_at_that_power_factor_microvolt_per_K": {"300 K": -170, "600 K": -225, "900 K": -246}, "gap_of_these_bands_eV": 1.61}, "ground_state": {"method": "r²SCAN", "program": "dft", "energy_above_hull_meV_per_atom": 77, "magnetic_order": "none"}, "notes_on_the_results": {"notes": ["The undoped crystal's own electrons and holes change the coefficient by 10 μV/K or more up to 10¹⁸ per cm³ at 900 K, and the second set's often at heavier doping and lower temperature too. Those values hang on the gap, and on giving electrons and holes the same relaxation time. r²SCAN usually makes a gap too narrow. HSE06 gives these bands a gap of 3.26 eV.", "The bands have a gap of 1.61 eV, against a gap of 1.68 eV without spin–orbit coupling.", "Within 0.3 eV of their bottom, the conduction bands have minima at a point near k = (0.9, 0, −0.4) (2 valleys). Here k is in the reciprocal axes of the conventional cell. Valleys with a barrier of under 15 meV between them count as one.", "The undoped values hang on the gap, and the coefficient above all on the assumption that electrons and holes have the same relaxation time. At 900 K they hold only for a perfect crystal, since a real one's defects can outnumber so few carriers. At 300 and 600 K the gap is too wide for the sums to give them.", "The highest power factor is sought among the dopings of 10¹⁷ to 10²¹ per cm³ that give the coefficient the carriers' own sign, and leave the Fermi level within 0.5 eV of the gap. At 300, 600 and 900 K it is still rising at one of those limits.", "The remaining notes are on the crystal's structure and ground state.", "Learned potentials relaxed some other structures of this formula and put them higher, and DFT didn't calculate them, so one may still be lower."], "on_the_method": {"known_error": "In our only tests with gaps over 1 eV in r²SCAN, on three oxides and TiCoSb, whose gaps reach 2.2 eV, it fell short of all 14 measured coefficients, typically by a third."}}, "run_times": {"this_property": ["r²SCAN+SOC single point with band energies, 3 runs (12 atoms, 48 k-points): from 9 s (bands at 5 k-points) to 27 s (bands at 127 k-points) on 16 vCPUs (AMD EPYC), summing to 62 s.", "BoltzTraP2, band interpolation and Boltzmann transport (12 atoms, 11 bands, 164 irreducible k-points): 5 s on 4 vCPUs (AMD EPYC).", "BoltzTraP2, band interpolation and search for valleys (12 atoms, 11 bands, 164 irreducible k-points): 3 s on 4 vCPUs (AMD EPYC).", "Together these used 17 vCPU-minutes."]}}